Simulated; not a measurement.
{"formula": "Sc4CoRh2", "space_group": "R-3m", "property": "magnetic moments under pressure", "method": {"name": "r²SCAN, from cells of slightly less and more volume with the shape and atoms relaxed, at 0 K", "program": "dft", "known_error": "In our tests of r²SCAN on three strongly magnetic metals, the net moment's fall with pressure was within 12% of the measured one in two of them, but three times too small in YFe₂, and in 29 crystals whose d ln m/d ln V was 1 or more, another meta-GGA found no magnetic order in half, and typically differed by a factor of two in the rest."}, "notes": ["The remaining notes are on the crystal's structure and ground state.", "r²SCAN puts the magnetic metals Cr, Fe and Co too low in energy beside many of their compounds, so one that has been made can seem unstable, most of all where that element is among its competing phases.", "r²SCAN can give a metal moments that are too large, or that the real one lacks, and can choose the wrong order."], "caution": "The crystal's structure or ground state is in some doubt; see the notes after the results.", "values": {"log_moment_slope_with_log_volume": 3.07, "hydrostatic_bulk_modulus_GPa": 102}, "structure": {"cell": {"a": 4.497, "c": 21.92}, "sites": [["Sc", "6c", 0, 0, 0.1252], ["Sc", "6c", 0, 0, 0.3761], ["Co", "3a", 0, 0, 0], ["Rh", "6c", 0, 0, 0.2523]], "relaxed_in": "r²SCAN", "starting_structure": "a calculated one from the Alexandria database"}, "ground_state": {"method": "r²SCAN", "program": "dft", "energy_above_hull_meV_per_atom": 74, "magnetic_order": "antiferromagnetic"}, "notes_on_the_results": {"notes": ["With 2% less and more volume (steps of 0.02 in ln V), and the shape and atoms relaxed, in the same magnetic order, the pressure changes by +2.13 and −1.96 GPa, which is a bulk modulus of 102 GPa. Each 1% of volume changes a by 0.32% and c by 0.36%.", "The integral of the spin density's size, which is 0.34 μB per atom, changes by −6.46% when squeezed and by +5.82% when stretched, so d ln m/d ln V is 3.07.", "The remaining notes are on the crystal's structure and ground state.", "In its magnetic order, a distortion strains the crystal by up to 0.5%, which is averaged out in the structure that is given."]}, "run_times": {"this_property": ["r²SCAN relaxation in a fixed cell, 9 runs (14 atoms, 336 k-points, spin-polarised): from 22 s (2 steps) to 75 s (3 steps) on 16 vCPUs, summing to 5.8 min."]}}